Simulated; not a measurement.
{"molecule": "CoCl2(PMe3)", "what": "How dichloro(trimethylphosphine)cobalt ionises, takes up an electron and breaks into ions, in the gas", "formula": "C3H9Cl2CoP", "ligands": {"PMe3": "trimethylphosphine"}, "about": "Each species is calculated as one molecule in vacuum, in its lowest form found. Molecules are chosen to fill series, and some have never been made.", "series": ["The ions of MCl2(PMe3), in the gas", "The ions of CoCl2L (L neutral), in the gas", "Ions by the loss of Cl from MCl2(PMe3), in the gas", "Ions by the loss of Cl from CoCl2L (L neutral), in the gas", "Ions by the loss of PMe3 from MCl2(PMe3), in the gas", "Ions by the loss of L from CoCl2L (L neutral), in the gas"], "method": {"program": "PySCF 2.15.1, with density fitting. Our own code converges most of its orbitals, by direct minimisation, moves the atoms, and does some of its sums in a faster order.", "structures": "Relaxed in ωB97X-D3(BJ) and def2-TZVP (def2-SVP on C and H past 12 atoms), with core potentials beyond Kr, and with diffuse s and p functions for an anion. Differences of its forces gave the harmonic vibrations. Hirshfeld's charges and spins rest on spherical, spin-restricted Hartree–Fock atoms in their ground configurations, with fractional fillings.", "search": "A neutral's shapes, conformers and spins were searched with the learned potential OrbMol-v2, and then with DFT. Each ion was relaxed in its likely spins, first in def2-SVP, from the neutral's structure, from forms that the potential proposed and, with up to 8 atoms, from stretched and bent ones. It's the lowest form that any start reached, even if its bonds changed. Other isomers weren't searched for, and may lie lower.", "energies": "Differences of single points on those structures, with all electrons and scalar relativity (X2C), in x2c-TZVPPall with diffuse s, p and d functions (on H, x2c-TZVPall with a diffuse s). Each electronic state is the lowest found in ωB97X-D3(BJ), and the other methods start from it. Open shells are unrestricted, and so is a singlet where that was found to lower it. The main method is ωB97M-V, whose VV10 term is added after convergence, and B2GP-PLYP is a double hybrid. Each species has the spin that is lowest in ωB97M-V, unless all three other functionals put another lower. PBE0, and r²SCAN more so, tend to spread a hole or an extra electron too widely, which makes such ions too stable. An anion counts only if it holds its electron, in ωB97M-V and at its own structure, since the energy of one that doesn't depends on the basis.", "shared_terms": "Every method's value includes the same spin–orbit shift, from two-component X2C with Boettger's screening, in a split-valence basis, with 30% exact and 70% non-collinear Slater exchange, whose spin part is scaled where a transition metal's spin would otherwise change. In tests that scaling itself lowered a state by up to 0.14 eV (2% of an ionisation energy), and which states had it isn't recorded. The shift can also miss much of a degenerate level's lowering, which matters most in small radicals of heavy metals. Adiabatic values and thresholds are for 0 K, with the same unscaled zero-point energies. Vertical ones have none. An affinity is positive where the anion lies below the neutral.", "neutrals_whose_search_was_refined_in_PBE0-D3(BJ)_in_dft": ["CoCl2(PMe3)", "CoCl2", "PMe3"]}, "checks_against_measurements": ["On 24 measured vertical ionisation energies of transition metals' compounds (d⁰ and d¹⁰ halides and oxides, metallocenes and two carbonyls), ωB97M-V is off by a mean of 0.22 eV (2.3%), which passes the limit of 5% that was set beforehand, as do its trends. It had no case like this one, so this counts as unchecked.", "On 23 measured adiabatic ionisation energies of transition metals' compounds (small oxides, carbonyls, Cp compounds and three monofluorides), ωB97M-V is off by a mean of 0.22 eV (2.9%), which passes the limit of 5% that was set beforehand, as do its trends. It had no case like this one, so this counts as unchecked.", "On 36 measured adiabatic electron affinities of transition metals' compounds (mostly oxides and carbonyls, with only two halides), ωB97M-V is off by a mean of 0.20 eV (9.8%), which passes the limit of 12% that was set beforehand, as do its trends. It had no case like this one, so this counts as unchecked.", "On 14 measured vertical detachment energies (two thirds of them of metal halides' closed-shell anions), ωB97M-V is off by a mean of 0.13 eV (2.7%), but that is too few to judge. It gave no value for 1 more. Its mean signed error is -2.0%, and its largest is 0.22 eV. Its differences between related molecules are 17% off, and 5 of the 5 that are clearly not zero have the right sign. The other methods' mean errors are PBE0-D3(BJ) 11.1% on 14, r²SCAN-D4 15.0% on 14, B2GP-PLYP-D3(BJ) 5.4% on 14, CCSD(T) 1.2% on 14.", "On 16 measured thresholds of dissociative ionisation (of halomethanes, three hydrides and three carbonyls), ωB97M-V is off by a mean of 0.25 eV (2.1%), which passes the limit of 3% that was set beforehand, as do its trends. It had no case like this one, so this counts as unchecked.", "Vertical affinities and the other thresholds have no check of their own."], "check_of_the_search": "120 of these molecules, of up to 25 atoms, were drawn at random and calculated again from other starts, with twice the search. Of 63 main-group ones, 59 kept their ionisation energies and adiabatic affinity within 0.05 eV (about 0.5% of an ionisation energy), and in 1 a value changed by over 0.2 eV or only one search found the ion. Of 57 with a transition metal, 54 kept their ionisation energies and adiabatic affinity within 0.05 eV (about 0.5% of an ionisation energy), and in none a value changed by over 0.2 eV or only one search found the ion.", "check_in_a_second_code": "Psi4 1.11 repeated ωB97M-V's single points for 56 small molecules drawn at random, from its own first guess and with no search for the electronic state. Of 99 adiabatic ionisation energies and affinities, 88 agree within 0.02 eV (about 0.2% of an ionisation energy, or 1% of an affinity), and 9 differ by over 0.1 eV. In 8 of those Psi4's total energies are the higher, as they would be if it stopped in a higher state. The median difference is 0.3 meV. ", "doubts": ["Some of these results are doubtful; see the notes after them."], "ionisation": {"vertical_ionisation_energy": {"eV": {"ωB97M-V": 8.76, "PBE0-D3(BJ)": 8.51, "r²SCAN-D4": 8.1, "B2GP-PLYP-D3(BJ)": 8.8}, "agreement": "They agree on its sign, and span 0.70 eV (8% of ωB97M-V's).", "of_which_eV": {"spin–orbit": 0.0}}, "adiabatic_ionisation_energy": {"eV": {"ωB97M-V": 8.2, "PBE0-D3(BJ)": 8.0, "r²SCAN-D4": 7.61, "B2GP-PLYP-D3(BJ)": 8.3}, "agreement": "They agree on its sign, and span 0.69 eV (8% of ωB97M-V's).", "of_which_eV": {"zero-point": 0.03, "spin–orbit": 0.0}}, "the_ion's_relaxation_from_the_neutral's_structure_in_ωB97M-V_eV": -0.59, "the_orbital_that_is_emptied_in_ωB97M-V": {"percent_on": {"Cl 3p": 32, "P 3p": 32, "Co 3d": 18, "P 3s": 7, "H 1s": 5, "C 2p": 4}, "rms_radius_Å": 2.2, "without_that_electron_it_is_a": "triplet"}}, "attachment": {"vertical_electron_affinity": {"eV": {"ωB97M-V": 1.48, "PBE0-D3(BJ)": 1.36, "r²SCAN-D4": 1.57, "B2GP-PLYP-D3(BJ)": 1.81}, "agreement": "They agree on its sign, and span 0.45 eV (30% of ωB97M-V's).", "of_which_eV": {"spin–orbit": -0.01}}, "adiabatic_electron_affinity": {"eV": {"ωB97M-V": 1.75, "PBE0-D3(BJ)": 1.62, "r²SCAN-D4": 1.85, "B2GP-PLYP-D3(BJ)": 2.1}, "agreement": "They agree on its sign, and span 0.48 eV (27% of ωB97M-V's).", "of_which_eV": {"zero-point": 0.03, "spin–orbit": 0.0}}, "anion's_vertical_detachment_energy": {"eV": {"ωB97M-V": 2.05, "PBE0-D3(BJ)": 1.95, "r²SCAN-D4": 2.14, "B2GP-PLYP-D3(BJ)": 2.41}, "agreement": "They agree on its sign, and span 0.46 eV (22% of ωB97M-V's).", "of_which_eV": {"spin–orbit": 0.0}}, "the_ion's_relaxation_from_the_neutral's_structure_in_ωB97M-V_eV": -0.23, "the_extra_electron's_orbital_in_the_relaxed_anion_in_ωB97M-V": {"percent_on": {"Co 3d": 89, "Cl 3p": 4}, "rms_radius_Å": 1.1, "without_that_electron_it_is_a": "quartet"}}, "breaking": {"a_threshold_is": "The least energy that an electron has to bring, for two parts at rest in their lowest forms. An ion can appear later than that, since no barrier or rate of breaking is calculated, and attachment happens only at the molecule's resonances, which aren't calculated either. A negative threshold means that the step gives out energy. To break a bond into neutrals or an ion pair, an electron usually has to excite the molecule first, which can take several eV more than the energy given. Only the breaks that are listed were calculated, and another, such as one within a ligand or the loss of H2 or HX, may need less.", "breaks": [{"parts": [{"species": "CoCl(PMe3)", "name": "chloro(trimethylphosphine)cobalt", "spins": {"CoCl(PMe3)": "triplet", "CoCl(PMe3)⁺": "quartet", "CoCl(PMe3)⁻": "doublet"}, "in_ωB97M-V_eV": {"adiabatic ionisation energy": 7.06, "adiabatic electron affinity": 0.29}}, {"species": "Cl", "name": "chlorine atom", "spins": {"Cl": "doublet", "Cl⁺": "triplet", "Cl⁻": "singlet"}, "in_ωB97M-V_eV": {"adiabatic ionisation energy": 12.99, "adiabatic electron affinity": 3.59}}], "thresholds": [{"bond dissociation energy at 0 K": "CoCl2(PMe3) → CoCl(PMe3) + Cl", "eV": {"ωB97M-V": 3.58, "PBE0-D3(BJ)": 3.65, "r²SCAN-D4": 3.59, "B2GP-PLYP-D3(BJ)": 3.17}, "agreement": "They agree on its sign, and span 0.48 eV (13% of ωB97M-V's).", "of_which_eV": {"zero-point": -0.04, "spin–orbit": -0.04}}, {"dissociative ionisation": "e⁻ + CoCl2(PMe3) → CoCl(PMe3)⁺ + Cl + 2 e⁻", "eV": {"ωB97M-V": 10.64, "PBE0-D3(BJ)": 10.53, "r²SCAN-D4": 10.71, "B2GP-PLYP-D3(BJ)": 10.5}, "agreement": "They agree on its sign, and span 0.21 eV (2% of ωB97M-V's).", "of_which_eV": {"zero-point": -0.02, "spin–orbit": -0.04}, "dissociation_energy_of_CoCl2(PMe3)⁺_into_these_in_ωB97M-V_eV": 2.44}, {"dissociative ionisation": "e⁻ + CoCl2(PMe3) → CoCl(PMe3) + Cl⁺ + 2 e⁻", "eV": {"ωB97M-V": 16.56, "PBE0-D3(BJ)": 16.62, "r²SCAN-D4": 16.62, "B2GP-PLYP-D3(BJ)": 16.06}, "agreement": "They agree on its sign, and span 0.56 eV (3% of ωB97M-V's).", "of_which_eV": {"zero-point": -0.04, "spin–orbit": -0.02}, "dissociation_energy_of_CoCl2(PMe3)⁺_into_these_in_ωB97M-V_eV": 8.36}, {"dissociative attachment": "e⁻ + CoCl2(PMe3) → CoCl(PMe3)⁻ + Cl", "eV": {"ωB97M-V": 3.29, "PBE0-D3(BJ)": 3.31, "r²SCAN-D4": 2.82, "B2GP-PLYP-D3(BJ)": 3.44}, "agreement": "They agree on its sign, and span 0.62 eV (19% of ωB97M-V's).", "of_which_eV": {"zero-point": -0.06, "spin–orbit": -0.04}, "dissociation_energy_of_CoCl2(PMe3)⁻_into_these_in_ωB97M-V_eV": 5.03}, {"dissociative attachment": "e⁻ + CoCl2(PMe3) → CoCl(PMe3) + Cl⁻", "eV": {"ωB97M-V": -0.01, "PBE0-D3(BJ)": 0.13, "r²SCAN-D4": 0.02, "B2GP-PLYP-D3(BJ)": -0.33}, "agreement": "They disagree on its sign, and span 0.46 eV.", "of_which_eV": {"zero-point": -0.04, "spin–orbit": 0.0}, "dissociation_energy_of_CoCl2(PMe3)⁻_into_these_in_ωB97M-V_eV": 1.74}, {"ion pair": "e⁻ + CoCl2(PMe3) → CoCl(PMe3)⁺ + Cl⁻ + e⁻", "eV": {"ωB97M-V": 7.06, "PBE0-D3(BJ)": 7.01, "r²SCAN-D4": 7.14, "B2GP-PLYP-D3(BJ)": 7.0}, "agreement": "They agree on its sign, and span 0.14 eV (2% of ωB97M-V's).", "of_which_eV": {"zero-point": -0.02, "spin–orbit": 0.0}}]}, {"parts": [{"species": "CoCl2", "name": "cobalt dichloride", "spins": {"CoCl2": "quartet", "CoCl2⁺": "quintet", "CoCl2⁻": "triplet"}, "in_ωB97M-V_eV": {"adiabatic ionisation energy": 10.82, "adiabatic electron affinity": 2.53}}, {"species": "PMe3", "name": "trimethylphosphine", "spins": {"PMe3": "singlet", "PMe3⁺": "doublet"}, "in_ωB97M-V_eV": {"adiabatic ionisation energy": 7.79}, "notes": ["No form of PMe3⁻ was found that holds its electron and lies less than 1 eV above PMe3, in ωB97X-D3(BJ) and without zero-point energy."]}], "thresholds": [{"bond dissociation energy at 0 K": "CoCl2(PMe3) → CoCl2 + PMe3", "eV": {"ωB97M-V": 1.29, "PBE0-D3(BJ)": 1.44, "r²SCAN-D4": 1.48, "B2GP-PLYP-D3(BJ)": 1.37}, "agreement": "They agree on its sign, and span 0.19 eV (15% of ωB97M-V's).", "of_which_eV": {"zero-point": -0.05, "spin–orbit": 0.0}}, {"dissociative ionisation": "e⁻ + CoCl2(PMe3) → CoCl2⁺ + PMe3 + 2 e⁻", "eV": {"ωB97M-V": 12.12, "PBE0-D3(BJ)": 11.83, "r²SCAN-D4": 11.44, "B2GP-PLYP-D3(BJ)": 11.99}, "agreement": "They agree on its sign, and span 0.68 eV (6% of ωB97M-V's).", "of_which_eV": {"zero-point": -0.05, "spin–orbit": 0.01}, "dissociation_energy_of_CoCl2(PMe3)⁺_into_these_in_ωB97M-V_eV": 3.92}, {"dissociative ionisation": "e⁻ + CoCl2(PMe3) → CoCl2 + PMe3⁺ + 2 e⁻", "eV": {"ωB97M-V": 9.08, "PBE0-D3(BJ)": 9.02, "r²SCAN-D4": 8.99, "B2GP-PLYP-D3(BJ)": 9.05}, "agreement": "They agree on its sign, and span 0.09 eV (1% of ωB97M-V's).", "of_which_eV": {"zero-point": -0.06, "spin–orbit": 0.0}, "dissociation_energy_of_CoCl2(PMe3)⁺_into_these_in_ωB97M-V_eV": 0.89}, {"dissociative attachment": "e⁻ + CoCl2(PMe3) → CoCl2⁻ + PMe3", "eV": {"ωB97M-V": -1.24, "PBE0-D3(BJ)": -0.98, "r²SCAN-D4": -1.04, "B2GP-PLYP-D3(BJ)": -1.33}, "agreement": "They agree on its sign, and span 0.35 eV (28% of ωB97M-V's).", "of_which_eV": {"zero-point": -0.06, "spin–orbit": 0.0}, "dissociation_energy_of_CoCl2(PMe3)⁻_into_these_in_ωB97M-V_eV": 0.51}, {"ion pair": "e⁻ + CoCl2(PMe3) → CoCl2⁻ + PMe3⁺ + e⁻", "eV": {"ωB97M-V": 6.55, "PBE0-D3(BJ)": 6.6, "r²SCAN-D4": 6.47, "B2GP-PLYP-D3(BJ)": 6.35}, "agreement": "They agree on its sign, and span 0.25 eV (4% of ωB97M-V's).", "of_which_eV": {"zero-point": -0.07, "spin–orbit": 0.0}}]}], "notes": ["In ωB97M-V the lowest dissociative ionisation here is e⁻ + CoCl2(PMe3) → CoCl2 + PMe3⁺ + 2 e⁻, at 9.08 eV. It's the lowest in the other methods too.", "In ωB97M-V the lowest dissociative attachment here is e⁻ + CoCl2(PMe3) → CoCl2⁻ + PMe3, at -1.24 eV. It's the lowest in the other methods too."]}, "structures": [{"species": "CoCl2(PMe3)", "spin": "quartet", "⟨S²⟩_in_ωB97M-V": 3.76, "spins_relaxed": ["doublet", "quartet"], "electronic_energies_of_other_low_spins_over_this_one_eV": {"doublet": {"ωB97M-V": 0.44, "PBE0-D3(BJ)": 0.46, "r²SCAN-D4": 0.11, "B2GP-PLYP-D3(BJ)": 0.6, "note": "This is a mixture of spins (⟨S²⟩ is 0.97 in ωB97M-V), so the pure doublet's gap may differ much."}}, "in_ωB97X-D3(BJ)": {"parts": [{"part": "Co", "count": 1, "Hirshfeld_charge_e": 0.27, "Hirshfeld_spin": 2.62}, {"part": "Cl", "count": 1, "distances_Å": {"Co–Cl": 2.173}, "Hirshfeld_charge_e": -0.32, "Hirshfeld_spin": 0.12}, {"part": "Cl", "count": 1, "distances_Å": {"Co–Cl": 2.16}, "Hirshfeld_charge_e": -0.32, "Hirshfeld_spin": 0.14}, {"part": "PMe3", "count": 1, "distances_Å": {"Co–P": 2.353}, "Hirshfeld_charge_e": 0.37, "Hirshfeld_spin": 0.11}], "angles_degrees": {"Cl–Co–Cl": [152], "Cl–Co–P": [100, 108]}, "zero_point_energy_eV": 3.201, "atoms_Å": "Co 0.000 0.000 0.000; Cl 2.172 0.074 -0.012; Cl -1.878 -0.929 0.527; C 0.232 1.814 -2.936; P -0.474 1.925 -1.268; C -2.223 2.327 -1.515; C 0.272 3.420 -0.565; H -0.235 0.979 -3.477; H 0.075 2.747 -3.499; H 1.310 1.612 -2.847; H -2.348 3.228 -2.135; H -2.698 2.481 -0.535; H -2.721 1.472 -1.995; H 1.349 3.242 -0.432; H 0.116 4.291 -1.219; H -0.169 3.622 0.422"}}, {"species": "CoCl2(PMe3)⁺", "spin": "triplet", "⟨S²⟩_in_ωB97M-V": 2.15, "spins_relaxed": ["singlet", "triplet", "quintet"], "starts_relaxed": {"by the learned potential": 66, "by DFT": 7}, "in_ωB97X-D3(BJ)": {"parts": [{"part": "Co", "count": 1, "Hirshfeld_charge_e": 0.37, "Hirshfeld_spin": 2.08}, {"part": "Cl", "count": 1, "distances_Å": {"Co–Cl": 2.077}, "Hirshfeld_charge_e": -0.1, "Hirshfeld_spin": 0.07}, {"part": "Cl", "count": 1, "distances_Å": {"Co–Cl": 2.066}, "Hirshfeld_charge_e": -0.1, "Hirshfeld_spin": 0.08}, {"part": "PMe3", "count": 1, "distances_Å": {"Co–P": 2.248}, "Hirshfeld_charge_e": 0.83, "Hirshfeld_spin": -0.22}], "angles_degrees": {"Cl–Co–Cl": [174], "Cl–Co–P": [91, 95]}, "zero_point_energy_eV": 3.231, "atoms_Å": "Co 0.000 0.000 0.000; Cl 2.032 0.314 -0.292; Cl -1.963 -0.476 0.434; C 0.222 1.577 -2.860; P -0.493 1.813 -1.235; C -2.250 2.099 -1.431; C 0.223 3.228 -0.402; H -0.160 0.647 -3.305; H -0.090 2.427 -3.489; H 1.316 1.532 -2.793; H -2.364 3.001 -2.055; H -2.722 2.259 -0.453; H -2.722 1.241 -1.927; H 1.316 3.142 -0.375; H -0.076 4.132 -0.959; H -0.170 3.297 0.623"}}, {"species": "CoCl2(PMe3)⁻", "spin": "triplet", "⟨S²⟩_in_ωB97M-V": 2.02, "spins_relaxed": ["singlet", "triplet", "quintet"], "starts_relaxed": {"by the learned potential": 30, "by DFT": 5}, "in_ωB97X-D3(BJ)": {"parts": [{"part": "Co", "count": 1, "Hirshfeld_charge_e": -0.07, "Hirshfeld_spin": 1.9}, {"part": "Cl", "count": 1, "distances_Å": {"Co–Cl": 2.305}, "Hirshfeld_charge_e": -0.47, "Hirshfeld_spin": 0.05}, {"part": "Cl", "count": 1, "distances_Å": {"Co–Cl": 2.257}, "Hirshfeld_charge_e": -0.49, "Hirshfeld_spin": 0.05}, {"part": "PMe3", "count": 1, "distances_Å": {"Co–P": 2.202}, "Hirshfeld_charge_e": 0.03, "Hirshfeld_spin": 0.0}], "angles_degrees": {"Cl–Co–Cl": [143], "Cl–Co–P": [97, 120]}, "zero_point_energy_eV": 3.168, "atoms_Å": "Co 0.000 0.000 0.000; Cl -1.387 0.999 1.547; Cl 1.018 -1.945 -0.523; C 1.338 1.738 -2.797; P 0.326 1.773 -1.266; C -1.212 2.558 -1.880; C 1.083 3.187 -0.379; H 0.905 1.002 -3.491; H 1.396 2.722 -3.293; H 2.352 1.393 -2.543; H -1.024 3.515 -2.395; H -1.869 2.716 -1.013; H -1.720 1.866 -2.569; H 2.102 2.913 -0.066; H 1.122 4.102 -0.994; H 0.485 3.366 0.527"}}], "notes_on_the_results": {"doubts": ["In the reference determinant of B2GP-PLYP-D3(BJ), CoCl2(PMe3)⁺ is a mixture of spins (⟨S²⟩ is 2.57, against 2.00 for a pure triplet), which makes B2GP-PLYP-D3(BJ) less sure.", "The methods disagree on the spin of CoCl(PMe3)⁻: the quartet is lower in B2GP-PLYP-D3(BJ), by up to 0.12 eV. The relaxed CoCl(PMe3)⁻ is taken as the doublet in every method.", "In the reference determinant of B2GP-PLYP-D3(BJ), CoCl(PMe3)⁻ is a mixture of spins (⟨S²⟩ is 1.70, against 0.75 for a pure doublet), which makes B2GP-PLYP-D3(BJ) less sure.", "In B2GP-PLYP-D3(BJ), CoCl(PMe3)⁻ slid away from the electronic state that it started in.", "In the reference determinant of B2GP-PLYP-D3(BJ), CoCl2⁻ is a mixture of spins (⟨S²⟩ is 2.17, against 2.00 for a pure triplet), which makes B2GP-PLYP-D3(BJ) less sure.", "In ωB97M-V, CoCl2(PMe3)⁺ at the neutral's structure is a mixture of spins (⟨S²⟩ is 2.30, against 2.00 for a pure triplet), and no energy is corrected for that."]}, "run_times": ["ωB97X-D3(BJ) relaxations of a neutral species, with its vibrations, and its single points in four functionals and with spin–orbit coupling, and its ions at that structure, its Hartree–Fock orbitals and its dipole in small fields, in PySCF, 2 runs (15 to 16 atoms): 1,963 to 3,329 s each on 8 vCPUs (AMD EPYC, Intel Xeon).", "search over the ions' shapes, conformers and spins, with the learned potential OrbMol-v2, 4 runs (3 to 16 atoms): 22 to 98 s each on 4 vCPUs (AMD EPYC).", "ωB97X-D3(BJ) relaxations of a cation, with its vibrations, and its single points in four functionals and with spin–orbit coupling, in PySCF, 2 runs (15 to 16 atoms): 1,635 to 2,487 s each on 8 vCPUs (AMD EPYC).", "ωB97X-D3(BJ) relaxations of an anion, with its vibrations, and its single points in four functionals and with spin–orbit coupling, in PySCF, 2 runs (15 to 16 atoms): 2,329 to 5,921 s each on 8 vCPUs (Intel Xeon).", "search over shapes, conformers and spins, with the learned potential OrbMol-v2 (15 atoms): 46 s on 4 vCPUs (AMD EPYC).", "ωB97X-D3(BJ) relaxations of a neutral species, with its vibrations, and its single points in four functionals and with spin–orbit coupling, and its ions at that structure, its Hartree–Fock orbitals and its dipole in small fields, in PySCF, 3 runs (1 to 13 atoms): 20 to 338 s each on 4 vCPUs (AMD EPYC).", "ωB97X-D3(BJ) relaxations of a cation, with its vibrations, and its single points in four functionals and with spin–orbit coupling, in PySCF, 3 runs (1 to 13 atoms): 14 to 375 s each on 4 vCPUs (AMD EPYC).", "ωB97X-D3(BJ) relaxations of an anion, with its vibrations, and its single points in four functionals and with spin–orbit coupling, in PySCF, 2 runs (1 to 3 atoms): 13 to 379 s each on 4 vCPUs (AMD EPYC).", "ωB97X-D3(BJ) relaxations of an anion, in PySCF (13 atoms): 48 s on 4 vCPUs (AMD EPYC)."]}